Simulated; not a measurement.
{"formula": "Lu2Sn2O7", "space_group": "Fd-3m", "property": "point defect", "of": {"defect": "interstitial Lu"}, "method": {"name": "r²SCAN supercell at one k-point, searched from several starting structures in PBEsol, corrected for its size, and set against HSE06's band edges", "program": "VASP 6.6.1, with our DFT code for the band edges and the permittivity, and pydefect 0.10.1 for the correction", "known_error": "This sort of defect wasn't checked systematically, but donors' levels deeper than 0.1 eV were 0.4 eV from measured ones on average, and anion vacancies' 0.6 eV; formation energies were 0.5 eV off for Schottky and Frenkel pairs, nearly all in halides, and a like calculation of neutral oxygen vacancies was 0.8 eV off."}, "notes": ["Charges from +3 to +1 were calculated, in a supercell of 88 atoms whose images lie 10.3 Å apart. There, at one mean-value k-point, away from Γ, VASP relaxed nine defect structures with PBEsol, and then, with r²SCAN, the best at each charge that the defect held. A relaxation stops, often at its first step in the second functional, once it is predicted to gain under 4 meV more in the first or 8 meV in the second, and that gain is counted. One that runs out of steps may have up to 50 meV left. The size correction (after Kumagai and Oba) uses a static permittivity of 21.", "Only its likeliest places were calculated, so a lower one may have been missed. Only the nearest neighbours are listed, so longer bonds may be left out. HSE06 often makes so wide a gap too narrow, by a few tenths of an eV or, in the widest, by over 2 eV, so levels may lie further from one edge or both than is given, and one just inside the true gap may be missed. The edges' error also passes into the formation energies of charged states, and of those with a shallow or localised carrier.", "The remaining notes are on the crystal's structure and ground state.", "The gap in r²SCAN is typically 20 to 30% too narrow, by our tests."], "caution": "Some of these results are doubtful; see the notes after them.", "values": {"host_band_gap_eV": 4.42, "stable_charges": [3, 2], "further_charges_may_be_stable": true, "transition_levels": [{"charges": "+3/+2", "above_valence_band_eV": null, "below_conduction_band_eV": null}], "formation_energy_with_fermi_level_at_valence_band_top_eV": {"+3": -2.93, "+2": null}, "formation_energy_with_fermi_level_in_mid_gap_eV": 3.7, "growth_for_these_energies": {"favours_the_defect": "most", "chemical_potentials_from_elements_at_0_K_eV": {"Lu": -5.37}, "in_equilibrium_with": ["elemental Sn", "solid Lu₂O₃ from the Materials Project"]}, "opposite_growth": {"chemical_potentials_from_elements_at_0_K_eV": {"Lu": -8.1}, "in_equilibrium_with": ["O₂ gas at 1000 K and 1 bar", "solid SnO₂ from the Materials Project"], "adds_to_formation_energy_eV": 2.73}, "unpaired_electrons": {"+3": 0, "+2": 1}}, "structure": {"origin_choice": 2, "cell": {"a": 10.3}, "sites": [["Lu", "16c", 0, 0, 0], ["Sn", "16d", 0.5, 0.5, 0.5], ["O", "8a", 0.125, 0.125, 0.125], ["O", "48f", 0.4098, 0.125, 0.125]], "relaxed_in": "r²SCAN", "starting_structure": "a calculated one from the Materials Project"}, "ground_state": {"method": "r²SCAN", "program": "our DFT code", "energy_above_hull_meV_per_atom": 0, "magnetic_order": "none"}, "notes_on_the_results": {"notes": ["Aligned by the mean electrostatic potential, HSE06's valence-band top lies 0.72 eV below r²SCAN's, and its conduction-band bottom 0.21 eV above r²SCAN's, whose gap is 3.49 eV with the supercell's settings. These values leave out spin–orbit coupling, which narrows the ground state's gap by 0.02 eV. Unless it is said below, a deep level stays put while those edges move, so its depth changes by that edge's shift.", "It isn't known whether the defect can turn negative.", "At a charge of +3, it has 7 O at 2.17 to 2.27 Å. At a charge of +2 the defect has the localised electron. 36% of its orbital is on one Sn, with 38% in all on three O nearby. The Sn's 6 bonds to O, of 1.99 to 2.13 Å, lengthen by between 0.04 and 0.26 Å. The Sn moves 0.20 Å relative to those neighbours.", "At a charge of +1 it or the atoms near it can rearrange, but the best such structure that was found misses being stable by 0.51 eV where it comes nearest: it has 8 O at 2.25 to 2.44 Å and 1 Sn at 2.68 Å, and one Sn atom has moved 1.5 Å away from it.", "From its element at 0 K, whatever else that would form, it costs 5.37 eV less.", "The following capture's numbers are only for information, and aren't settled, since the energy of one of its two charges isn't. At a charge of +2 the defect can capture a hole from the valence-band top, which frees 3.54 eV. The atoms then move, by 3.4 amu^½ Å in mass-weighted distance, and give 1.71 eV to phonons, so the emission peaks at 1.84 eV. Of that relaxation, 0.31 eV is the correction for the cell's size, mostly for the ions' polarisation beyond it. The motion and its forces are only those within the cell. By the forces that set off that motion, the phonons' mean energy is 49 meV, and so the Huang–Rhys factor is 35. That makes the band 0.68 eV wide at half its height in the cold, and 0.79 eV at 300 K. The two states' parabolas cross 0.49 eV up, which is the classical barrier to capture without light. Any error in HSE06's gap passes into these energies.", "These further numbers aren't settled. By r²SCAN's own states, at +3, +2 and +1, without the trapped one, the metastable (+2/+1) lies 2.11 eV above the valence-band top, and (+3/+1) lies 0.20 eV below the conduction-band bottom.", "At a charge of +2 the electron is loosely trapped. In our tests such ones came out up to 1.1 eV deeper than in HSE06, so that charge's energy and levels aren't settled. Whether a charge more negative than +2 is stable isn't known, since that turns on an energy that this method can't give.", "These numbers aren't settled, and are only for information. With the Fermi level at the valence-band top, the formation energy came out at 0.61 eV at a charge of +2, 4.99 eV or less at +1 and 9.39 eV or less at 0. A bound isn't a run's energy, but that of the next charge with a weakly bound carrier added. A localised carrier's energy is from an orbital of the distorted cell without it, and moves with its band edge from r²SCAN to HSE06. Counted from the valence-band top, the runs put the level (+3/+2) at 3.54 eV.", "O₂ is taken as no richer than at 1000 K and 1 bar, and all else is at 0 K. With the Fermi level less than 0.98 eV above the valence-band top its energy is below zero, so it would form until it had pushed the Fermi level back."]}, "run_times": {"this_property": ["Our DFT code, r²SCAN single point (22 atoms, 4×4×4 k-mesh): 11 s on 4 vCPUs (AMD EPYC).", "Our DFT code, HSE06 single point (22 atoms, 3×3×3 k-mesh): 21 s on 16 vCPUs (AMD EPYC).", "Our DFT code, r²SCAN single point with band energies (22 atoms, 4×4×4 k-mesh, bands at 4 k-points): 11 s on 4 vCPUs (AMD EPYC).", "Our DFT code, r²SCAN DFPT Γ-point phonons, permittivity and Born charges with their ground state (22 atoms, 4×4×4 k-mesh, further k-points of its own for the field's response): 65 s on 16 vCPUs (AMD EPYC).", "pydefect, finite-size charge corrections, 16 runs: 2 to 4 s each on 4 vCPUs, summing to 46 s.", "Its runs, timed or not, include those on the perfect crystal, and any on an element, but not those behind its hull of competing phases."]}}